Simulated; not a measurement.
{"formula": "Y2O3", "space_group": "Ia-3", "property": "a dopant's or impurity's charge states, levels and formation energy", "of": {"defect": "Er on Y's site", "site": ["Y", "24d", 0.2826, 0, 0.25]}, "series": ["Guests on Y's site in Y2O3 (Ia-3)", "Er on Y's site in different crystals"], "results": {"r²SCAN": {"method": {"name": "r²SCAN supercell at one k-point, searched from several starting structures in PBEsol, corrected for its size, and set against HSE06's band edges, with the energies of the states that are stable or nearly so from a larger supercell of 160 atoms, with the 4f electrons of Er held in the core, as many as Er³⁺ has", "program": "VASP 6.6.1 for the supercells and the alignment of the band edges, and our DFT code for the host's permittivities, gap in HSE06 and competing phases, with our own scripts for the search, the relaxations and the size correction", "known_error": "As it's run here, against 16 measured levels of s and p elements on a site (12 in Si or Ge), this method was 0.09 eV off on average, or 7% of the gap (34% at worst), where guessing mid-gap is 31% off. That passed our mark. It gave no value for 2 more. The tests of the method as it's run here weren't blind: the calculation, and our rules for which values count, were refined after results on those cases had been seen, though nothing was fitted to them. Any level at which the 4f shell of Er gains or loses an electron is missing, and so is any charge that needs one. Formation energies were checked only for 8 interstitial 3d metals in Si, and were 0.43 eV (16%) from measured ones on average, and mostly too low.", "formation_energies": "They are VASP's, all raised by 0.29 eV, which is our DFT code's difference from it on single points at a charge of 0, each with its own elements. That is because VASP's PAW files here are lighter."}, "values": {"host_band_gap_in_HSE06_eV": 5.65, "stable_charges": [0], "further_charges_may_be_stable": true, "transition_levels": [], "formation_energy_with_fermi_level_at_valence_band_top_eV": {"0": 0.01}, "formation_energy_with_fermi_level_in_mid_gap_eV": 0.01, "growth_for_these_energies": {"favours_the_defect": "most", "chemical_potentials_from_elements_at_0_K_eV": {"Er": -7.94, "Y": -8.04}, "in_equilibrium_with": ["solid Er₅Y₃O₁₂ (structure by analogy)"]}}, "bader_charges": {"method": "Bader's partition of r²SCAN's density in our DFT code, on VASP's structures and spins, in units of e. They are usually much smaller than formal charges.", "doubt": "For this defect, or for many in silicon, our DFT code warned of the partition, or left some electrons in basins without a nucleus. So all these charges may be far off.", "by_the_cell's_charge": {"+2": {"guest": 2.14, "atom_that_it_replaces": 2.21, "nearest_neighbours": [{"element": "O", "count": 6, "mean_charge": -1.24, "in_the_perfect_crystal": -1.47}]}, "0": {"guest": 2.17, "atom_that_it_replaces": 2.21, "nearest_neighbours": [{"element": "O", "count": 6, "mean_charge": -1.47, "in_the_perfect_crystal": -1.47}]}, "−1": {"guest": 2.09, "atom_that_it_replaces": 2.21, "nearest_neighbours": [{"element": "O", "count": 6, "mean_charge": -1.48, "in_the_perfect_crystal": -1.47}]}}}, "second_code": {"method": "Our DFT code repeated the stable states in r²SCAN as single points on VASP's structures and spins, with its own PAW files and its own energies of the elements. It then searched each for a lower electronic state, with the spin free and the atoms held. The structures, the band edges, any change in a larger supercell and any hydrogen-like estimate are taken from the first calculation, so those aren't checked. For a localised carrier only the closed shell at its structure was repeated, since its energy is taken from that.", "formation_energy_from_the_elements_in_mid_gap": {"VASP_eV": -0.18, "dft_eV": 0.11, "difference_as_percent": 158.9}, "search_by_charge": {"+2": "It found no state more than 0.05 eV lower.", "0": "It found no state more than 0.05 eV lower.", "−1": "It found no state more than 0.05 eV lower."}}}, "HSE06": {"method": {"name": "HSE06 supercell at one k-point, with the atoms relaxed from where r²SCAN left them after a search in PBEsol, and corrected for its size, with r²SCAN's changes of energy in a larger supercell of 160 atoms, with the 4f electrons of Er held in the core, as many as Er³⁺ has", "program": "Our DFT code, after the semilocal runs in VASP 6.6.1, with our own scripts for the search, the relaxations and the size correction", "known_error": "As it's run here, against 18 measured levels of s and p elements on a site (13 in Si or Ge), this method was 0.08 eV off on average, or 9% of the gap (36% at worst), and mostly too high, where guessing mid-gap is 32% off. That passed our mark. The tests of the method as it's run here weren't blind: the calculation, and our rules for which values count, were refined after results on those cases had been seen, though nothing was fitted to them. Any level at which the 4f shell of Er gains or loses an electron is missing, and so is any charge that needs one."}, "values": {"host_band_gap_eV": 5.65, "stable_charges": null, "transition_levels": [{"charges": "0/-1", "above_valence_band_eV": null, "below_conduction_band_eV": null}]}}, "DD-RSH-CAM": {"method": {"name": "DD-RSH-CAM supercell at one k-point, with the atoms relaxed from where r²SCAN left them after a search in PBEsol, and corrected for its size, with r²SCAN's changes of energy in a larger supercell of 160 atoms, with the 4f electrons of Er held in the core, as many as Er³⁺ has", "program": "Our DFT code, after the semilocal runs in VASP 6.6.1, with our own scripts for the search, the relaxations and the size correction", "known_error": "As it's run here, against 16 measured levels of s and p elements on a site (13 in Si or Ge), this method was 0.10 eV off on average, or 10% of the gap (42% at worst), and mostly too high, where guessing mid-gap is 31% off. That passed our mark. It gave no value for 2 more. The tests of the method as it's run here weren't blind: the calculation, and our rules for which values count, were refined after results on those cases had been seen, though nothing was fitted to them. Any level at which the 4f shell of Er gains or loses an electron is missing, and so is any charge that needs one."}, "values": {"host_band_gap_eV": 7.08, "stable_charges": null, "transition_levels": [{"charges": "0/-1", "above_valence_band_eV": null, "below_conduction_band_eV": null}, {"charges": "-1/-2", "above_valence_band_eV": null, "below_conduction_band_eV": null}]}}}, "formation_energy_from_the_elements_in_mid_gap": {"about": "The guest comes from its element at 0 K, and any atom that it replaces returns to its own, so no compound limits their chemical potentials. The Fermi level is in the middle of HSE06's gap, and each method has its own lowest charge there. The elements have r²SCAN's structures and magnetic orders in each method, but for weak moments and moves worth under 0.05 eV, and any change that r²SCAN found in a larger supercell is added in each. Unless it's noted otherwise, the r²SCAN and rev-vdW-DF2 values are VASP's, shifted by our DFT code's difference from it on single points in r²SCAN. The HSE06 value comes from the same code and supercells as its levels, with no dispersion forces. The rev-vdW-DF2 value comes from single points in VASP on r²SCAN's structures and spins, at each charge within 0.5 eV of the lowest in r²SCAN. HSE06's and rev-vdW-DF2's formation energies haven't been checked against measurements. HSE06's value rests on elemental Y, and a hybrid is poorly suited to a metal with partly filled d bands. The shift of VASP's values is 0.29 eV upwards. The 4f electrons of Er are held in the core, in the metal too, which may move all these values alike by some tenths of an eV.", "r²SCAN": {"program": "VASP, shifted towards our DFT code", "charge": 0, "energy_eV": 0.11}, "HSE06": {"program": "our DFT code", "charge": 0, "energy_eV": 0.19, "by_charge_with_fermi_level_at_valence_band_top_eV": {"0": 0.19}}, "rev-vdW-DF2": {"program": "VASP, shifted towards our DFT code", "charge": 0, "energy_eV": 0.19}, "agreement": {"on_the_sign": "they agree", "spread_eV": 0.08, "spread_as_percent_of_the_mean_size": 49}}, "explaining_quantities": {"about": "These are for the first supercell, and the charges that came out stable, except those whose energy is only an estimate. Each functional relaxes from the last one's structure, and stops once it's predicted to gain under 8 meV more (16 in r²SCAN, after its first step), so distances may be a few hundredths of an Å off its own minimum, or still the last one's. One k-point can split bonds that should be equal, by as much as 6% for a soft centre in a narrow gap, and so a splitting of that size doesn't show a real distortion. A guest's move off its site may be false too. Orbitals are Kohn–Sham ones at the supercell's one k-point, which misses the band edges, and count from that functional's own valence-band top with no correction for the cell's charge, so they aren't transition levels. The nearest atoms needn't all be bonded.", "host_band_edges_on_r²SCAN's_structure_with_the_mean_potentials_aligned": {"r²SCAN": {"valence_band_top_eV": 0.0, "conduction_band_bottom_eV": 4.67}, "HSE06": {"valence_band_top_eV": -0.74, "conduction_band_bottom_eV": 4.92}}, "host_static_permittivity_in_r²SCAN_principal_values": [12.8, 12.8, 12.8], "r²SCAN": {"moments_and_shares": "within VASP's atomic spheres", "nearest_atoms_of_the_replaced_atom_Å": {"O": [2.25, 2.25, 2.27, 2.27, 2.33, 2.33]}, "by_charge": {"+2": {"is_settled": false, "no_atom_moved_in_this_functional": true, "nearest_atoms_Å": {"O": [2.2, 2.2, 2.21, 2.21, 2.24, 2.24]}, "guest_off_its_site_Å": 0.21, "largest_move_of_a_host_atom_Å": 0.84, "the_cell's_moment_μB": 0, "highest_filled_orbital": {"eV": -0.07, "percent_on_the_guest": 0}, "lowest_empty_orbital": {"eV": 3.3, "percent_on_the_guest": 0}}, "+1": {"is_settled": false, "nearest_atoms_Å": {"O": [2.21, 2.22, 2.23, 2.24, 2.27, 2.28]}, "guest_off_its_site_Å": 0.12, "largest_move_of_a_host_atom_Å": 0.17, "percent_of_the_trapped_carrier_on_the_guest": 0}, "0": {"no_atom_moved_in_this_functional": true, "nearest_atoms_Å": {"O": [2.23, 2.23, 2.25, 2.25, 2.32, 2.32]}, "guest_off_its_site_Å": 0.01, "largest_move_of_a_host_atom_Å": 0.02, "the_cell's_moment_μB": 0, "highest_filled_orbital": {"eV": -0.03, "percent_on_the_guest": 1}, "lowest_empty_orbital": {"eV": 5.02, "percent_on_the_guest": 2}}, "-1": {"is_settled": false, "nearest_atoms_Å": {"O": [2.21, 2.22, 2.25, 2.33, 2.35, 2.36]}, "guest_off_its_site_Å": 0.12, "largest_move_of_a_host_atom_Å": 0.18, "the_cell's_moment_μB": 1, "moment_on_the_guest_μB": 0.1, "highest_filled_orbital": {"eV": 3.81, "percent_on_the_guest": 16}, "lowest_empty_orbital": {"eV": 4.97, "percent_on_the_guest": 6}}}}, "HSE06": {"moments_and_shares": "Hirshfeld's and Voronoi's, in our DFT code", "nearest_atoms_of_the_replaced_atom_Å": {"O": [2.25, 2.25, 2.27, 2.27, 2.33, 2.33]}, "by_charge": {"+2": {"is_settled": false, "nearest_atoms_Å": {"O": [2.21, 2.21, 2.23, 2.23, 2.26, 2.26]}, "guest_off_its_site_Å": 0.22, "largest_move_of_a_host_atom_Å": 0.86, "the_cell's_moment_μB": 0, "highest_filled_orbital": {"eV": -0.07, "percent_on_the_guest": 0}, "lowest_empty_orbital": {"eV": 4.86, "percent_on_the_guest": 0}}, "0": {"is_settled": false, "nearest_atoms_Å": {"O": [2.26, 2.26, 2.27, 2.27, 2.34, 2.33]}, "guest_off_its_site_Å": 0.01, "largest_move_of_a_host_atom_Å": 0.01, "the_cell's_moment_μB": 0, "highest_filled_orbital": {"eV": -0.04, "percent_on_the_guest": 0}, "lowest_empty_orbital": {"eV": 6.03, "percent_on_the_guest": 1}}, "-1": {"is_settled": false, "nearest_atoms_Å": {"O": [2.25, 2.25, 2.28, 2.35, 2.38, 2.38]}, "guest_off_its_site_Å": 0.12, "largest_move_of_a_host_atom_Å": 0.15, "the_cell's_moment_μB": 1, "moment_on_the_guest_μB": 0.17, "highest_filled_orbital": {"eV": 4.41, "percent_on_the_guest": 13}, "lowest_empty_orbital": {"eV": 5.99, "percent_on_the_guest": 2}}}}, "DD-RSH-CAM": {"moments_and_shares": "Hirshfeld's and Voronoi's, in our DFT code", "nearest_atoms_of_the_replaced_atom_Å": {"O": [2.25, 2.26, 2.27, 2.27, 2.32, 2.32]}, "by_charge": {"+2": {"is_settled": false, "nearest_atoms_Å": {"O": [2.21, 2.21, 2.23, 2.23, 2.25, 2.25]}, "guest_off_its_site_Å": 0.21, "largest_move_of_a_host_atom_Å": 0.89, "the_cell's_moment_μB": 0, "highest_filled_orbital": {"eV": -0.07, "percent_on_the_guest": 0}, "lowest_empty_orbital": {"eV": 6.85, "percent_on_the_guest": 1}}, "0": {"is_settled": false, "nearest_atoms_Å": {"O": [2.27, 2.27, 2.28, 2.28, 2.33, 2.33]}, "guest_off_its_site_Å": 0.0, "largest_move_of_a_host_atom_Å": 0.02, "the_cell's_moment_μB": 0, "highest_filled_orbital": {"eV": -0.04, "percent_on_the_guest": 0}, "lowest_empty_orbital": {"eV": 7.47, "percent_on_the_guest": 1}}, "-1": {"is_settled": false, "nearest_atoms_Å": {"O": [2.25, 2.25, 2.28, 2.34, 2.37, 2.39]}, "guest_off_its_site_Å": 0.13, "largest_move_of_a_host_atom_Å": 0.15, "the_cell's_moment_μB": 1, "moment_on_the_guest_μB": 0.18, "highest_filled_orbital": {"eV": 4.99, "percent_on_the_guest": 13}, "lowest_empty_orbital": {"eV": 7.46, "percent_on_the_guest": 2}}, "-2": {"is_settled": false, "nearest_atoms_Å": {"O": [2.23, 2.24, 2.29, 2.35, 2.42, 2.57]}, "guest_off_its_site_Å": 0.25, "largest_move_of_a_host_atom_Å": 0.24, "the_cell's_moment_μB": 0, "highest_filled_orbital": {"percent_on_the_guest": 16}, "lowest_empty_orbital": {"eV": 7.52, "percent_on_the_guest": 1}}}}}, "structure": {"host": {"relaxed_in": "r²SCAN", "relaxed_by": "our DFT code", "cell": {"a": 10.609}, "sites": [["Y", "8a", 0, 0, 0], ["Y", "24d", 0.2826, 0, 0.25], ["O", "48e", 0.0983, 0.1408, 0.6299]], "starting_structure": "a measured one from the Crystallography Open Database"}, "defect_in_r²SCAN": {"supercell_vectors_Å": [[0.0, 0.0, -10.609], [0.0, 10.609, 0.0], [10.609, 0.0, 0.0]], "the_16_nearest_atoms_from_the_guest_by_charge_Å": {"+2, not settled": [["O", 0.96, -1.5, -1.29], ["O", 0.96, 1.5, 1.29], ["O", 0.62, 1.38, -1.61], ["O", 0.62, -1.38, 1.62], ["O", -2.11, -0.51, -0.57], ["O", -2.11, 0.51, 0.57], ["Y", 2.11, -0.01, 2.68], ["Y", 2.11, 0.01, -2.68], ["Y", 2.09, 2.68, -0.35], ["Y", 2.09, -2.68, 0.35], ["Y", -0.47, 2.39, 2.75], ["Y", -0.47, -2.4, -2.75], ["O", 3.45, 1.04, -1.16], ["O", 3.45, -1.04, 1.16], ["Y", -0.56, 3.0, -2.66], ["Y", -0.56, -3.0, 2.66]], "+1, not settled": [["O", -1.7, 0.95, 1.04], ["O", 0.72, -1.4, 1.57], ["O", 0.72, 1.34, -1.64], ["O", 1.18, 1.45, 1.23], ["O", -1.74, -1.01, -1.06], ["O", 1.09, -1.52, -1.31], ["Y", 2.22, -0.04, 2.62], ["Y", 2.21, 2.63, -0.4], ["Y", -0.43, 2.27, 2.6], ["Y", 2.2, -2.7, 0.3], ["Y", 2.21, -0.02, -2.71], ["Y", -0.4, -2.39, -2.76], ["O", 3.58, -1.08, 1.11], ["O", 3.58, 1.0, -1.21], ["Y", -0.44, -3.03, 2.61], ["Y", -0.45, 2.96, -2.7]], "0": [["O", -1.61, 1.03, 1.15], ["O", -1.61, -1.03, -1.15], ["O", 0.8, 1.37, -1.59], ["O", 0.79, -1.37, 1.59], ["O", 1.25, -1.48, -1.27], ["O", 1.25, 1.48, 1.27], ["Y", 2.3, 0.0, -2.65], ["Y", 2.3, 0.0, 2.65], ["Y", 2.3, -2.65, 0.34], ["Y", 2.3, 2.65, -0.34], ["Y", -0.35, 2.3, 2.65], ["Y", -0.35, -2.3, -2.65], ["O", 3.68, 1.04, -1.16], ["O", 3.68, -1.05, 1.16], ["Y", -3.0, 0.0, -2.65], ["Y", -3.0, 0.0, 2.65]], "-1, not settled": [["O", -1.54, 1.2, 1.04], ["O", -1.54, -0.88, -1.33], ["O", 0.97, -1.29, 1.58], ["O", 1.31, -1.41, -1.32], ["O", 0.83, 1.44, -1.66], ["O", 1.31, 1.55, 1.2], ["Y", 2.36, -2.56, 0.29], ["Y", 2.38, 0.09, 2.59], ["Y", -0.29, -2.2, -2.73], ["Y", -0.29, 2.39, 2.57], ["Y", 2.34, 0.09, -2.7], ["Y", 2.33, 2.72, -0.41], ["Y", -2.84, -0.01, 2.48], ["Y", -2.84, -2.48, -0.35], ["Y", -0.38, -2.85, 2.48], ["O", 3.74, -0.94, 1.09]]}}}, "notes": {"on all the methods": ["Charges from +2 to −2 were calculated, in a supercell of 80 atoms whose images lie 10.6 Å apart. There, at one mean-value k-point, away from Γ, VASP relaxed 85 defect structures with PBEsol, and then, with r²SCAN, the best at each charge that the defect held. A relaxation stops, often at its first step in the second functional, once it is predicted to gain under 4 meV more in the first or 8 meV in the second (16 after its first step), and that gain is counted. One that runs out of steps may have up to 50 meV left. The size correction (after Kumagai and Oba) uses a static permittivity of 12.8. Of the structures in PBEsol, 40 began from random distortions on the reported site, at charges of +2, 0, −1 and −2, and twelve of these came to no usable end. Where PBEsol left other forms near the best there, the lowest few were relaxed in r²SCAN too. That stage found no clearly lower state that is counted. Each of two sites of Y had its own search through the charges. The numbers here are for the site Y2, on which the defect costs least in r²SCAN, to within 0.1 eV, in mid-gap.", "The levels on the other site are only for information, and are from r²SCAN's energies in the first supercell, counted from HSE06's valence-band top. On Y1 it costs 0.01 eV more in mid-gap, and has (+1/0) at 0.53 eV.", "An electron that might trap itself beside it wasn't sought.", "This Er has no valence electron left to give once the defect's charge is 0, so at +2 the further holes are on the host's atoms.", "Only the nearest neighbours are listed, so longer bonds may be left out.", "An element's sites are numbered in the order in which the structure lists them.", "Every value leaves out spin–orbit coupling, which in r²SCAN hardly changes the host's gap.", "The host was relaxed with its symmetry kept. On a coarser k-mesh that both codes took, VASP's gap with the supercell's PAW files differs from our DFT code's in HSE06 by −0.007 eV (−0.1%), and in DD-RSH-CAM by −0.018 eV (−0.3%).", "DD-RSH-CAM's share of exact exchange comes from the electronic permittivity in r²SCAN, and wasn't made self-consistent. Fitted to the screening in the random-phase approximation on r²SCAN's bands, its inverse range is 1.37 Å⁻¹.", "The search can still miss a lower structure. In 91 settled defects of a random sample, twelve further random starting structures at each charge that they held lowered the least energy at some Fermi level by over 0.1 eV in 11, in r²SCAN's first supercell. The median of those falls was 0.4 eV (17% of the gap), and the largest 1.9 eV. Counting unstable charges too, 27 of 424 states fell by over 0.1 eV. This record's values include no such further random structures.", "To scale any error here, 0.1 eV is 1.8% of this crystal's gap in HSE06. The tests and other runs of ours that the methods' notes cite mostly used earlier builds of the programs."], "on r²SCAN": ["Aligned by the mean electrostatic potential, HSE06's valence-band top lies 0.74 eV below r²SCAN's, and its conduction-band bottom 0.24 eV above r²SCAN's, whose gap is 4.67 eV with the supercell's settings. Unless it is said below, a deep level stays put while those edges move, so its depth changes by that edge's shift.", "With r²SCAN, VASP also relaxed the states that are stable or nearly so in a larger supercell, of 160 atoms whose images lie 15.0 Å apart, and corrected them likewise. That changed their energies by +0.07 eV at +2, +0.01 eV at +1 with the hole trapped, 0.00 eV at 0, −0.01 eV at −1 and +0.03 eV at −2. The results include those changes, while the structures and the relaxation that follows a capture are the first cell's. Any other charge takes the change of the nearest one that was repeated without a trapped carrier. Counting from the valence-band top, the first cell alone gave (+2/+1) unsettled at 0.23 eV; (+1/0) at 0.57 eV; (0/−1) at 5.52 eV. Not all of that is settled.", "At a charge of 0, it has 6 O at 2.23 to 2.32 Å, where Y had 6 O at 2.25 to 2.33 Å. At a charge of −1, with one unpaired electron and 74% of the atoms' spin on three Y and one Er, it has 6 O at 2.21 to 2.36 Å, where Y had 6 O at 2.25 to 2.33 Å. At a charge of +2, it has 6 O at 2.20 to 2.24 Å, where Y had 6 O at 2.25 to 2.33 Å, and 2 O atoms have moved 0.8 Å off their sites, and two O have formed a bond of 1.52 Å. At a charge of +1 the defect has the localised hole. 61% of its orbital is on one O, with 11% on another O nearby. The first O's bond to Er, of 2.23 Å, lengthens by 0.04 Å, and its 3 bonds to Y, of 2.28 to 2.34 Å, lengthen by between 0.08 and 0.23 Å.", "The following capture's numbers are only for information, and aren't settled, since the energy of one of its two charges isn't. At a charge of +1 the defect can capture an electron from the conduction-band bottom, which frees 5.09 eV. The atoms then move, by 2.4 amu^½ Å in mass-weighted distance, and give 1.02 eV to phonons, so the emission peaks at 4.07 eV. Of that relaxation, 0.33 eV is the correction for the cell's size, mostly for the ions' polarisation beyond it. The motion and its forces are only those within the cell. By the forces that set off that motion, the phonons' mean energy is 47 meV, and so the Huang–Rhys factor is 22. That makes the band 0.52 eV wide at half its height in the cold, and 0.61 eV at 300 K. The two states' parabolas cross 4.1 eV up, which is the classical barrier to capture without light. Any error in HSE06's gap passes into these energies.", "The 4f electrons of Er are held in the core, so any band edge, level or trapping that they would bring is left out.", "At a charge of −1, but for the move of the conduction-band bottom to HSE06's, electrons are bound hardly more deeply than in the perfect crystal, if at all, and may lie on the host. So that charge isn't counted. At a charge of +2, some of the holes are in a bond between the host's own O atoms. In r²SCAN the lowest such bond that we found in the perfect crystal, calculated likewise, has its own level (+2/0) 0.32 eV above the valence-band top. The defect's state in r²SCAN lies only 0.09 eV lower than it would with such holes in such bonds far away, so they are taken as the host's, and that method counts no charge from +2 up. A hole traps itself beside it by 0.56 eV, and in the perfect crystal by 0.51 eV, so the defect hardly binds it, and the energy and levels at a charge of +1 aren't counted. Whether a charge more positive than 0 is stable isn't known, since that turns on an energy that this method can't give. Whether a charge more negative than 0 is stable isn't known, since that turns on an energy that this method can't give.", "These numbers aren't settled, and are only for information. With the Fermi level at the valence-band top, the formation energy came out at −0.72 eV at a charge of +2, −0.56 eV at +1, 5.51 eV at −1 and 11.42 eV at −2. A localised carrier's energy is from an orbital of the distorted cell without it, and moves with its band edge from r²SCAN to HSE06. Counted from the valence-band top, the runs put the level (+2/+1) at 0.16 eV, the level (+1/0) at 0.56 eV and the level (0/−1) at 5.50 eV.", "O₂ is taken as no richer than at 1000 K and 1 bar, and all else is at 0 K.", "HSE06 often makes so wide a gap too narrow, by a few tenths of an eV or, in the widest, by over 2 eV, so levels may lie further from one edge or both than is given, and one just inside the true gap may be missed. The edges' error also passes into the formation energies of charged states, and of those with a shallow or localised carrier.", "The chemical potentials rest on energies at 0 K in r²SCAN, by our DFT code, of the elements, the host and any competing phases, each relaxed within its symmetry and searched for lower magnetic states in small cells. Those phases were picked from lists of known and predicted crystals by earlier calculations and learned potentials' estimates, so one may have been missed. Unmeasured cells that seem to be only the host with a little of the guest weren't counted.", "The formation energy depends only on the difference between the two chemical potentials, and other pairs may give the same.", "The potentials depend on a compound of which our lists have no measured structure. If it isn't really so stable, the defect would usually cost less.", "In our DFT code's runs too the 4f electrons of Er were held in the core, which can put a potential that is counted from the metal some tenths of an eV off.", "Between the charges +2 and 0 this Er's Bader charge changes by only 0.03 e, so the carriers that make that difference probably lie mostly on the host's atoms.", "Between the charges 0 and −1 this Er's Bader charge changes by only 0.08 e, so the carriers that make that difference probably lie mostly on the host's atoms."], "on HSE06": ["Our DFT code then relaxed the perfect cell and five of the defect's structures in HSE06, on the same lattice. The perfect cell's atoms hardly moved. The valence-band top and the gap of 5.65 eV are HSE06's by our DFT code for the crystal's own cell, whose atoms were relaxed likewise, but on a k-mesh and with its symmetry kept. That hardly changed the gap.", "The study in r²SCAN has these doubts. At a charge of −1, but for the move of the conduction-band bottom to HSE06's, electrons are bound hardly more deeply than in the perfect crystal, if at all, and may lie on the host. So that charge isn't counted. At a charge of +2, some of the holes are in a bond between the host's own O atoms. In r²SCAN the lowest such bond that we found in the perfect crystal, calculated likewise, has its own level (+2/0) 0.32 eV above the valence-band top. The defect's state in r²SCAN lies only 0.09 eV lower than it would with such holes in such bonds far away, so they are taken as the host's, and that method counts no charge from +2 up. A hole traps itself beside it by 0.56 eV, and in the perfect crystal by 0.51 eV, so the defect hardly binds it, and the energy and levels at a charge of +1 aren't counted. Whether a charge more positive than 0 is stable isn't known, since that turns on an energy that this method can't give. Whether a charge more negative than 0 is stable isn't known, since that turns on an energy that this method can't give. The hybrid started only from its structures, so a level beside a charge of +1 and −1 isn't settled here either.", "At a charge of +2, some of the holes are in a bond between the host's own O atoms. In HSE06 the lowest such bond that we found in the perfect crystal, calculated likewise, has its own level (+2/0) 0.46 eV above the valence-band top. The defect's state in HSE06 lies about as low as it would with such holes in such bonds far away, so they are taken as the host's, and that method counts no charge from +2 up. Whether a charge more positive than 0 is stable isn't known.", "At each structure's end our DFT code searched for a lower electronic state, with the net spin free. The atoms were held in that search, so it can miss a state that is lower only once they have moved. For the states that count it found none more than 0.03 eV lower.", "With r²SCAN, VASP also relaxed the states that are stable or nearly so in a larger supercell, of 160 atoms whose images lie 15.0 Å apart, and corrected them likewise. That changed their energies by +0.07 eV at +2, +0.01 eV at +1, 0.00 eV at 0, −0.01 eV at −1 and +0.03 eV at −2. HSE06 wasn't run in that cell, and its energies at those charges are given the same changes. Any other charge takes the change of the nearest one that was repeated without a trapped carrier. Where its own hole is spread and not trapped, that state takes the change of the one without it.", "As the Fermi level rises through the gap, the defect's charge seems to go from +2 to 0, then −1. (+2/0) isn't settled, and came out 0.46 eV above the valence-band top and 5.19 eV below the conduction-band bottom. It takes more than one electron at once (negative U), and there the charge +1 lies 0.29 eV higher. (0/−1) isn't settled, and came out 5.51 eV above the valence-band top and 0.14 eV below the conduction-band bottom.", "Counting from the valence-band top, the study from r²SCAN's energies, in the same gap, has (+2/+1) unsettled at 0.16 eV; (+1/0) at 0.56 eV; (0/−1) at 5.51 eV. That study's energy at a charge of +1 isn't plain r²SCAN's, whose self-interaction tends to spread a carrier. The trapped hole's energy is taken from its orbital, as calculated in the same structure without that carrier. Not all of that study's levels are settled.", "At a charge of 0, it has 6 O at 2.26 to 2.34 Å, where Y had 6 O at 2.25 to 2.33 Å. At a charge of −1, with one unpaired electron and 70% of the atoms' spin on three Y and one Er, it has 6 O at 2.25 to 2.38 Å, where Y had 6 O at 2.25 to 2.33 Å. At a charge of +2, it has 6 O at 2.21 to 2.26 Å, where Y had 6 O at 2.25 to 2.33 Å, and 2 O atoms have moved 0.9 Å off their sites, and two O have formed a bond of 1.50 Å.", "The defect's own relaxation in HSE06 gained 0.03 eV at +2, 0.03 eV at +1, 0.01 eV at 0, 0.03 eV at −1 and 0.03 eV at −2. With self-interaction taken out, the study in r²SCAN traps a hole 0.56 eV from the valence-band top, at a charge of +1. Methods can differ by half an eV or more on such a carrier, even on one structure.", "The following capture's numbers are only for information, and aren't settled, since one of its two states isn't counted as stable. At a charge of +2 the defect can capture an electron from the conduction-band bottom, which frees 4.90 eV. Of that relaxation, 0.32 eV is the correction for the cell's size, mostly for the ions' polarisation beyond it. The motion and its forces are only those within the cell. By the forces that set off that motion, the phonons' mean energy is 60 meV, and so the Huang–Rhys factor is 66. That makes the band 1.15 eV wide at half its height in the cold, and 1.27 eV at 300 K. The two states' parabolas cross 0.06 eV up, which is the classical barrier to capture without light. Any error in HSE06's gap passes into these energies. This capture is at the level (+2/+1), 0.76 eV above the valence-band top and 4.90 eV below the conduction-band bottom. That isn't among the levels above, since the state at a charge of +1 misses being stable by 0.29 eV where it comes nearest. In that state, with one unpaired electron and 69% of the atoms' spin on one O, it has 6 O at 2.23 to 2.30 Å, where Y had 6 O at 2.25 to 2.33 Å.", "The 4f electrons of Er are held in the core, so any band edge, level or trapping that they would bring is left out.", "HSE06 often makes so wide a gap too narrow, by a few tenths of an eV or, in the widest, by over 2 eV, so levels may lie further from one edge or both than is given, and one just inside the true gap may be missed."], "on DD-RSH-CAM": ["Our DFT code then relaxed the perfect cell and five of the defect's structures in DD-RSH-CAM, on the same lattice. The perfect cell's atoms moved by up to 0.01 Å, which gained 0.03 eV, and the defect's structures were given the same moves beforehand. The valence-band top and the gap of 7.08 eV are DD-RSH-CAM's by our DFT code for the crystal's own cell, whose atoms were relaxed likewise, but on a k-mesh and with its symmetry kept. That hardly changed the gap. DD-RSH-CAM's share of exact exchange falls from 100% at short range to 27% at long range, which is the inverse of the crystal's electronic permittivity, and is half way between at 0.3 Å.", "The study in r²SCAN has these doubts. At a charge of −1, but for the move of the conduction-band bottom to HSE06's, electrons are bound hardly more deeply than in the perfect crystal, if at all, and may lie on the host. So that charge isn't counted. At a charge of +2, some of the holes are in a bond between the host's own O atoms. In r²SCAN the lowest such bond that we found in the perfect crystal, calculated likewise, has its own level (+2/0) 0.32 eV above the valence-band top. The defect's state in r²SCAN lies only 0.09 eV lower than it would with such holes in such bonds far away, so they are taken as the host's, and that method counts no charge from +2 up. A hole traps itself beside it by 0.56 eV, and in the perfect crystal by 0.51 eV, so the defect hardly binds it, and the energy and levels at a charge of +1 aren't counted. Whether a charge more positive than 0 is stable isn't known, since that turns on an energy that this method can't give. Whether a charge more negative than 0 is stable isn't known, since that turns on an energy that this method can't give. The hybrid started only from its structures, so a level beside a charge of +1 and −1 isn't settled here either.", "At a charge of +2, some of the holes are in a bond between the host's own O atoms. In DD-RSH-CAM the lowest such bond that we found in the perfect crystal, calculated likewise, has its own level (+2/0) 1.54 eV above the valence-band top. The defect's state in DD-RSH-CAM lies about as low as it would with such holes in such bonds far away, so they are taken as the host's, and that method counts no charge from +2 up. Whether a charge more positive than 0 is stable isn't known.", "At each structure's end our DFT code searched for a lower electronic state, with the net spin free. The atoms were held in that search, so it can miss a state that is lower only once they have moved. For the states that count it found none more than 0.03 eV lower.", "With r²SCAN, VASP also relaxed the states that are stable or nearly so in a larger supercell, of 160 atoms whose images lie 15.0 Å apart, and corrected them likewise. That changed their energies by +0.07 eV at +2, +0.01 eV at +1, 0.00 eV at 0, −0.01 eV at −1 and +0.03 eV at −2. DD-RSH-CAM wasn't run in that cell, and its energies at those charges are given the same changes. Any other charge takes the change of the nearest one that was repeated without a trapped carrier. Where its own hole is spread and not trapped, that state takes the change of the one without it.", "As the Fermi level rises through the gap, the defect's charge seems to go from +2 to 0, then −1, then −2. (+2/0) isn't settled, and came out 1.52 eV above the valence-band top and 5.56 eV below the conduction-band bottom. It takes more than one electron at once (negative U), and there the charge +1 lies 0.11 eV higher. (0/−1) isn't settled, and came out 6.56 eV above the valence-band top and 0.52 eV below the conduction-band bottom. (−1/−2) isn't settled, and came out 6.98 eV above the valence-band top and 0.10 eV below the conduction-band bottom.", "Counting from the valence-band top, the study from r²SCAN's energies, in HSE06's gap of 5.7 eV, has (+2/+1) unsettled at 0.16 eV; (+1/0) at 0.56 eV; (0/−1) at 5.51 eV. That puts (+1/0) 5.09 eV and (0/−1) 0.15 eV below HSE06's conduction-band bottom. That study's energy at a charge of +1 isn't plain r²SCAN's, whose self-interaction tends to spread a carrier. The trapped hole's energy is taken from its orbital, as calculated in the same structure without that carrier. Not all of that study's levels are settled.", "At a charge of 0, it has 6 O at 2.27 to 2.33 Å, where Y had 6 O at 2.25 to 2.32 Å. At a charge of −1, with one unpaired electron and 70% of the atoms' spin on three Y and one Er, it has 6 O at 2.25 to 2.39 Å, where Y had 6 O at 2.25 to 2.32 Å. At a charge of +2, it has 6 O at 2.21 to 2.25 Å, where Y had 6 O at 2.25 to 2.32 Å, and 2 O atoms have moved 0.9 Å off their sites, and two O have formed a bond of 1.46 Å. At a charge of −2, it has 6 O at 2.23 to 2.57 Å, where Y had 6 O at 2.25 to 2.32 Å, and lies 0.3 Å off the site.", "The defect's own relaxation in DD-RSH-CAM gained 0.11 eV at +2, 0.11 eV at +1, 0.03 eV at 0, 0.05 eV at −1 and 0.06 eV at −2. With self-interaction taken out, the study in r²SCAN traps a hole 0.56 eV from the valence-band top, at a charge of +1. Methods can differ by half an eV or more on such a carrier, even on one structure.", "The following capture's numbers are only for information, and aren't settled, since one of its two states isn't counted as stable. Of that relaxation, 0.32 eV is the correction for the cell's size, mostly for the ions' polarisation beyond it. The motion and its forces are only those within the cell. By the forces that set off that motion, the phonons' mean energy is 46 meV, and so the Huang–Rhys factor is 99. That makes the band 1.08 eV wide at half its height in the cold, and 1.28 eV at 300 K. The two states' parabolas cross 0.04 eV up, which is the classical barrier to capture without light. Any error in DD-RSH-CAM's gap passes into these energies. That isn't among the levels above, since the state at a charge of +1 misses being stable by 0.11 eV where it comes nearest. In that state, with one unpaired electron and 84% of the atoms' spin on one O, it has 6 O at 2.22 to 2.33 Å, where Y had 6 O at 2.25 to 2.32 Å.", "The 4f electrons of Er are held in the core, so any band edge, level or trapping that they would bring is left out. That near the conduction-band bottom, and at so high a charge, (−1/−2) may not lie in the gap at all, given the error of the correction for the cell's size.", "In our tests on oxides of Zn, Cd or main-group metals, DD-RSH-CAM's gap was usually wider than the measured one, in nine of them by 0.7 eV on average. So this gap may be too wide, and levels may lie nearer one edge or both than is given.", "This Er has its usual valence at a charge of 0, so at −2 the last electrons may be trapped on the host's atoms beside it."]}, "run_times": ["HSE06 single point, with a search for lower states, in our DFT code (80 atoms): 388 s on 8 vCPUs (AMD EPYC).", "HSE06 relaxation, with a search for lower states, in our DFT code, 2 runs (80 atoms): 232 to 1,044 s each on 8 vCPUs (AMD EPYC, Intel Xeon).", "HSE06 band edges of the host in our DFT code (40 atoms): 54 s on 16 vCPUs (AMD EPYC).", "HSE06 relaxation of the host's own cell in our DFT code (40 atoms): 318 s on 8 vCPUs (Intel Xeon).", "HSE06 band edges of the host in our DFT code (40 atoms): 151 s on 8 vCPUs (Intel Xeon).", "HSE06 relaxation, with a search for lower states, in our DFT code, 5 runs (80 atoms): 20 to 27 s each on one H200.", "DD-RSH-CAM single point, with a search for lower states, in our DFT code (80 atoms): 528 s on 8 vCPUs (AMD EPYC).", "DD-RSH-CAM relaxation, with a search for lower states, in our DFT code (80 atoms): 414 s on 8 vCPUs (AMD EPYC).", "DD-RSH-CAM band edges of the host in our DFT code (40 atoms): 93 s on 16 vCPUs (AMD EPYC).", "DD-RSH-CAM relaxation of the host's own cell in our DFT code (40 atoms): 278 s on 8 vCPUs (AMD EPYC).", "DD-RSH-CAM band edges of the host in our DFT code (40 atoms): 675 s on 8 vCPUs (Intel Xeon).", "DD-RSH-CAM relaxation, with a search for lower states, in our DFT code, 5 runs (80 atoms): 27 to 55 s each on one H200.", "HSE06 single point, with a search for lower states, in our DFT code (80 atoms): 16 s on one H200.", "DD-RSH-CAM single point, with a search for lower states, in our DFT code (80 atoms): 27 s on one H200.", "HSE06 single point of a reference in our DFT code, 2 runs (2 atoms): 30 to 32 s each on 8 vCPUs (AMD EPYC).", "r²SCAN single point, with a search for lower states, in our DFT code, 5 runs (80 atoms): 51 to 219 s each on 8 vCPUs (AMD EPYC, Intel Xeon).", "r²SCAN single point of a reference in our DFT code, 2 runs (2 atoms): 5 to 11 s each on 8 vCPUs (AMD EPYC, Intel Xeon)."]}